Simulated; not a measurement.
{"formula": "In6S7", "space_group": "P2_1/m", "property": "point defect", "of": {"defect": "P on S's site", "site": ["S", "2e", 0.2381, 0.25, 0.2286]}, "method": {"name": "HSE06 supercell at one k-point, with the atoms held where r²SCAN left them after a search in PBEsol, and corrected for its size", "program": "VASP 6.6.1, with our DFT code for the band gap and the permittivities, and pydefect 0.10.1 for the correction", "known_error": "Only two deep acceptors' levels were checked, which were 0.06 and 0.13 eV deeper than measured."}, "notes": ["Only the nearest neighbours are listed, so longer bonds may be left out."], "caution": "Some of these results are doubtful; see the notes after them.", "structure": {"cell": {"a": 9.168, "b": 3.906, "c": 17.39, "beta": 101.98}, "sites": [["In", "2e", 0.0239, 0.25, 0.1035], ["In", "2e", 0.0711, 0.25, 0.6238], ["In", "2e", 0.327, 0.25, 0.9689], ["In", "2e", 0.4719, 0.25, 0.7768], ["In", "2e", 0.6442, 0.25, 0.4531], ["In", "2e", 0.8172, 0.25, 0.6875], ["S", "2e", 0.1163, 0.25, 0.8485], ["S", "2e", 0.1671, 0.25, 0.4971], ["S", "2e", 0.2381, 0.25, 0.2286], ["S", "2e", 0.537, 0.25, 0.0894], ["S", "2e", 0.5583, 0.25, 0.5898], ["S", "2e", 0.7511, 0.25, 0.324], ["S", "2e", 0.8313, 0.25, 0.9675]], "relaxed_in": "r²SCAN", "starting_structure": "a measured one from the Crystallography Open Database"}, "values": {"host_band_gap_eV": 0.81}, "ground_state": {"method": "r²SCAN", "program": "our DFT code", "energy_above_hull_meV_per_atom": 23, "magnetic_order": "none"}, "notes_on_the_results": {"notes": ["Charges from +3 to −1 were calculated, in a supercell of 78 atoms whose images lie 10.0 Å apart. There, at one mean-value k-point, away from Γ, VASP relaxed 17 defect structures with PBEsol, and then, with r²SCAN, the best at each charge that the defect held. A relaxation stops, often at its first step in the second functional, once it is predicted to gain under 4 meV more in the first or 8 meV in the second, and that gain is counted. One that runs out of steps may have up to 50 meV left. The size correction (after Kumagai and Oba) uses a static permittivity of 20 to 69 by axis, from our DFT code's perturbation theory with r²SCAN. That functional gives this crystal a direct gap of only 0.46 eV, so the permittivity is a rough one, from a coarse k-mesh that avoids the points of high symmetry. Of three sites it is on the one that is lowest at a charge of −1, by 0.03 and 0.07 eV in PBEsol. Its other charges were started only there, and on another site its levels may differ. Of the seven sites that S has, only three were calculated.", "VASP then ran HSE06 on five of the defect's structures and on the perfect cell, with the atoms held. Those are the states that were stable in r²SCAN or might become so, and the hybrid hasn't tested any other charge. The valence-band top is the perfect cell's highest level, moved by r²SCAN's step from its k-point to the true top, and the gap of 0.8 eV is HSE06's by our DFT code.", "As the Fermi level rises through the gap, the defect's charge goes from +3 to −1. (+3/−1) lies 0.22 eV above the valence-band top and 0.59 eV below the conduction-band bottom. It takes more than one electron at once (negative U), and there the charge +2 lies 0.12 eV higher, +1 lies 0.51 eV higher and 0 lies 0.12 eV higher.", "Counting from the valence-band top, the study from r²SCAN's energies, in the same gap, has (+3/−1) at 0.24 eV. Not all of that study's levels are settled.", "At a charge of −1, it has 3 In at 2.55 Å, where S had 3 In at 2.55 to 2.61 Å. At a charge of +3, it has 4 In at 2.54 to 2.87 Å, where S had 3 In at 2.55 to 2.61 Å, and lies 0.3 Å off the site, and one In atom has moved 1.2 Å towards the defect's site.", "That near the valence-band top, and at so high a charge, (+3/−1) may not lie in the gap at all, given the error of the correction for the cell's size.", "The remaining notes are on the crystal's structure and ground state.", "In r²SCAN, a gap as narrow as this crystal's is often half the real one, or less."]}, "run_times": {"this_property": ["Our DFT code, r²SCAN single point (26 atoms, 16 k-points): 12 s on 4 vCPUs (AMD EPYC).", "Our DFT code, r²SCAN single point (26 atoms, 72 k-points): 11 s on 16 vCPUs (AMD EPYC).", "Our DFT code, HSE06 single point with band energies (26 atoms, 30 k-points, bands at 2 k-points): 4.8 min on 32 vCPUs (AMD EPYC).", "Our DFT code, r²SCAN single point with band energies (26 atoms, 42 k-points, bands at 4 k-points): 11 s on 16 vCPUs (AMD EPYC).", "Our DFT code, r²SCAN DFPT permittivity and Born charges with their ground state (26 atoms, 18 k-points): 5.8 min on 16 vCPUs (AMD EPYC).", "Our DFT code, r²SCAN DFPT Γ-point phonons with their ground state (26 atoms, 18 k-points): 45 min on 16 vCPUs (AMD EPYC).", "pydefect, finite-size charge corrections, 23 runs: 2 to 4 s each on 4 vCPUs, summing to 69 s.", "Its runs, timed or not, include those on the perfect crystal, and the semilocal search for the defect's structures."]}}